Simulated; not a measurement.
{"formula": "GdRhIn2", "space_group": "Cmcm", "property": "orbital make-up of the electronic states", "method": {"name": "r²SCAN, with Löwdin's projections of the states", "program": "our DFT code", "known_error": "In our tests on 61 crystals, our DFT code and VASP agreed within 0.05 eV on a centre and 1 point on a share nine times in ten, but another choice of orbitals often changes a share by 10 to 60% of itself, and typically moves a centre by 0.1 eV, or by 0.3 for an early metal's d and 0.7 for a metal's p."}, "notes": ["Our DFT code projects the states on free atoms' orbitals, made orthogonal by Löwdin's method, and our own script averages over energy, so counts and shares are approximate.", "A shell's centre is the mean energy of the middle 80% of its filled states, over all its element's atoms, and its marks are the means around their 10% and 90% points. Its count includes its share of the bonds, so a formally empty shell has one too.", "r²SCAN puts Gd's filled 4f states about 3 eV too high, and its empty ones too low.", "Energies are from the Fermi level, and states are counted down to −12 eV, or −17 for Gd 5d, In 5s and In 5p. A shell may have gaps between its marks, so its centre is a mean and needn't be a level. Weight in a distant band can pull a mark far out, and the centre too.", "Densities of states are of both spins, and are converged to about 5%, except beside narrow peaks and in dips. Those at the Fermi level are averaged over about 0.1 eV, so beside a steep edge they take in its tail.", "The rest of the states lies in shells that aren't named, such as most elements' outer s, or in no orbital, as between the atoms. Most metals' empty p shells aren't projected on, so their neighbours' counts and shares take in part of that weight.", "The d shell of Gd is wide enough to take in part of the neighbours' states, so its weight in the filled states and at the Fermi level can be too high.", "These states are calculated without spin–orbit coupling, which would split Gd 4f and In 5p.", "The remaining notes are on the crystal's structure and ground state.", "r²SCAN can choose the wrong magnetic order in a metal."], "structure": {"cell": {"a": 4.412, "b": 10.176, "c": 7.794}, "sites": [["Gd", "4c", 0, 0.0671, 0.25], ["Rh", "4c", 0, 0.7874, 0.25], ["In", "8f", 0, 0.355, 0.0507]], "relaxed_in": "r²SCAN", "starting_structure": "a calculated one from the Materials Project"}, "values": {"filled_shells": {"Gd 5d": {"electrons_per_atom": 2.1, "centre_eV": -2.48, "lower_mark_eV": -6.2, "upper_mark_eV": -0.3}, "Gd 4f": {"electrons_per_atom": 7.1, "centre_eV": -5.61, "lower_mark_eV": -5.7, "upper_mark_eV": -5.5}, "Rh 4d": {"electrons_per_atom": 8.4, "centre_eV": -2.3, "lower_mark_eV": -3.7, "upper_mark_eV": -1.1}, "In 5s": {"electrons_per_atom": 1.0, "centre_eV": -6.13, "lower_mark_eV": -8.2, "upper_mark_eV": -2.4}, "In 5p": {"electrons_per_atom": 2.1, "centre_eV": -2.88, "lower_mark_eV": -6.5, "upper_mark_eV": -0.5}}, "states_at_the_fermi_level_per_eV_per_atom": 0.49, "mean_states_per_eV_per_atom_in_ranges_from_the_fermi_level": {"−1.5 to 0 eV": 0.61, "−0.3 to 0 eV": 0.52, "0 to 0.3 eV": 0.47, "0 to 1.5 eV": 0.9}, "shares_at_the_fermi_level_percent": {"In 5p": 37, "Gd 5d": 31, "Rh 4d": 18, "In 5s": 5, "Gd 4f": 2, "the rest": 7}, "states_at_the_fermi_level_per_eV_per_atom_of_its_element": {"Gd 5d": 0.61, "Gd 4f": 0.033, "Rh 4d": 0.36, "In 5s": 0.049, "In 5p": 0.36}}, "ground_state": {"method": "r²SCAN", "program": "our DFT code", "energy_above_hull_meV_per_atom": 0, "magnetic_order": "ferromagnetic"}, "notes_on_the_results": {"notes": ["Within 1.5 eV of the Fermi level the density of states, per eV and atom and averaged over about 0.1 eV, is highest (6.40) at the upper end of that range. Within 1.5 eV of the Fermi level it is lowest (0.33) at +1.05 eV."]}, "run_times": {"this_property": ["Our DFT code, r²SCAN single point with density of states (8 atoms, 405 k-points, 2,304-point k-mesh for the density of states, spin-polarised): 71 s on 16 vCPUs (AMD EPYC)."]}}